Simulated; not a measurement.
{"formula": "W2Mn21C6", "space_group": "Fm-3m", "property": "electric field gradients and quadrupole couplings", "method": {"name": "r²SCAN", "program": "dft", "known_error": "In our tests on 74 crystals, none a known magnet or with a U, 83 quadrupole couplings lay typically 10% from the measured ones, but small ones can be far off, and in four salts with nearly degenerate d orbitals Fe's Mössbauer splittings were mostly 1.6 to 3 times too large."}, "notes": ["The gradients are for atoms at rest. Vzz is the tensor's principal value of largest size. A coupling is the size of eQVzz/h, for the isotope's tabulated quadrupole moment Q (Stone, IAEA, INDC(NDS)-0833, 2021). A site's number counts its element's sites in the structure's order.", "Spin–orbit coupling is left out, which can move the gradients at and beside W. In our tests it moved some heavy elements' by next to nothing, and Bi's in Bi₂Se₃ by over half.", "We haven't compared a gradient at W with measurement, so the known error doesn't cover it.", "The remaining notes are on the crystal's structure and ground state.", "A non-collinear magnetic order, of which none was calculated, may be lower.", "r²SCAN can give a metal moments that are too large, or that the real one lacks, and can choose the wrong order.", "r²SCAN's large moments on Mn made several metals' volumes over 5% too large in our tests."], "caution": "Some of these results are doubtful; see the notes after them.", "structure": {"cell": {"a": 10.681}, "sites": [["W", "8c", 0.25, 0.25, 0.25], ["Mn", "4a", 0, 0, 0], ["Mn", "32f", 0.3842, 0.3842, 0.3842], ["Mn", "48h", 0, 0.1704, 0.1704], ["C", "24e", 0.2805, 0, 0]], "relaxed_in": "r²SCAN", "starting_structure": "a calculated one from the Alexandria database"}, "values": {"sites": {"W": {"Vzz_1e21_V_per_m2": 1.51, "asymmetry": 0.74}, "Mn1": {"Vzz_1e21_V_per_m2": 0.66, "asymmetry": 0.25, "Vzz_axis": "towards a neighbouring Mn", "isotope": "55Mn", "quadrupole_coupling_size_MHz": 5.29, "highest_NQR_line_MHz": 1.57}, "Mn2": {"Vzz_1e21_V_per_m2": 2.79, "asymmetry": 0.49, "isotope": "55Mn", "quadrupole_coupling_size_MHz": 22.3, "highest_NQR_line_MHz": 6.41}, "Mn3": {"Vzz_1e21_V_per_m2": 2.07, "asymmetry": 0.36, "isotope": "55Mn", "quadrupole_coupling_size_MHz": 16.5, "highest_NQR_line_MHz": 4.84}, "C": {"Vzz_1e21_V_per_m2": 0.58, "asymmetry": 0.02}}}, "ground_state": {"method": "r²SCAN", "program": "dft", "energy_above_hull_meV_per_atom": 102, "magnetic_order": "ferrimagnetic", "kind_of_order_is_decided_in_this_method": false}, "notes_on_the_results": {"notes": ["By Löwdin's projections, Mn1's d orbitals hold 5.75 electrons, and dxy + dx²−y² − (dxz + dyz)/2 − dz² is +0.03, with z along the axis of Vzz; Mn2's d orbitals hold 5.85 electrons, and dxy + dx²−y² − (dxz + dyz)/2 − dz² is −0.03, with z along the axis of Vzz; Mn3's d orbitals hold 5.88 electrons, and dxy + dx²−y² − (dxz + dyz)/2 − dz² is +0.05, with z along the axis of Vzz. These counts move charge from anions to cations, so they compare only between sites with like neighbours, and to about 0.03 electron. A positive imbalance makes Vzz more positive, but uneven p orbitals, which aren't counted, often outweigh it.", "The structure's symmetry would allow no gradient at Mn1, but the magnetic order, or a distortion too slight to be shown, breaks that symmetry.", "At W and C, a coarser mesh of k-points may change the gradient by up to a quarter, or by 0.04 × 10²¹ V/m² where it is small.", "The gradients are those of the magnetic state, whose order, uneven filling of the orbitals or slight distortion can give a site a gradient or an asymmetry that the structure's symmetry forbids. Where it makes a site's atoms differ, the largest is given. Vzz runs from +1.18 to +2.79 at Mn2, from −0.98 to +2.07 at Mn3 and from −0.20 to +0.58 at C. An NQR line leaves out the hyperfine field of that order, which would split it.", "The remaining notes are on the crystal's structure and ground state.", "The magnetic order is undecided, since the lowest states are too close to rank with confidence.", "In its magnetic order, a distortion strains the crystal by up to 0.7% and shifts atoms by up to 0.08 Å, which is averaged out in the structure that is given."]}, "run_times": {"this_property": ["r²SCAN single point with electric field gradients, 2 runs (29 atoms, spin-polarised): 5.0 min (192 k-points) and 13 min (7×7×7 k-mesh) on 16 vCPUs.", "r²SCAN single point (29 atoms, 300 k-points, spin-polarised): 15 min on 16 vCPUs (Intel Xeon).", "Together these used 9.0 vCPU-hours."]}}